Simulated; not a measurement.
{"formula": "YZr5", "space_group": "Amm2", "property": "relaxed structure and formation energy", "method": {"name": "r²SCAN", "program": "dft", "known_error": "On alloys and other crystals with few anions or none in our tests, it missed measured formation enthalpies by 0.05 eV per atom and volumes by 1.5% on average. Its competing phases and elements may have used any of our builds. Put on one zero, their energies agreed within 0.13 meV per atom in nine of ten, but about one magnetic run in fifty ended in another state."}, "notes": ["A learned potential took the relaxation's first steps, and DFT finished it. No distortion of lower symmetry was looked for, except any that an order of spins or orbitals brings, so the crystal may be unstable against one.", "The hull is built from a list of measured and predicted phases of these elements, in the same method. Most of those were relaxed by a learned potential and then loosely by DFT, which in a few left the potential's cell as it was.", "In our tests the cohesive energies of 22 transition metals missed by 0.4 eV per atom on average, and a compound carries its elements' errors in proportion.", "The states at the Fermi level are averaged over about 0.1 eV.", "A label such as Zr1 counts that element's sites, in the structure's order.", "The formation energy is relative to hcp Y (ferromagnetic in r²SCAN, unlike the real metal; the moments lower that metal by about 40 meV per Y atom) and ω-Zr (lower in r²SCAN than its usual form)."], "caution": "Some of these results are doubtful; see the notes after them.", "structure": {"cell": {"a": 5.208, "b": 3.293, "c": 17.276}, "sites": [["Y", "2a", 0, 0, 0], ["Zr", "2a", 0, 0, 0.3287], ["Zr", "2a", 0, 0, 0.6705], ["Zr", "2b", 0.5, 0, 0.223], ["Zr", "2b", 0.5, 0, 0.563], ["Zr", "2b", 0.5, 0, 0.8857]], "relaxed_in": "r²SCAN", "before_relaxation": {"source": "a calculated one from the Alexandria database", "space_group": "Amm2", "cell": {"a": 5.215, "b": 3.283, "c": 17.178}, "sites": [["Y", "2a", 0, 0, 0], ["Zr", "2a", 0, 0, 0.329], ["Zr", "2a", 0, 0, 0.6699], ["Zr", "2b", 0.5, 0, 0.2231], ["Zr", "2b", 0.5, 0, 0.5619], ["Zr", "2b", 0.5, 0, 0.8861]]}}, "values": {"formation_energy_eV_per_atom": 0.059, "energy_above_hull_meV_per_atom": 59, "cohesive_energy_eV_per_atom": 5.37, "band_gap_eV": 0.0, "states_at_fermi_level_per_eV_per_atom": 0.64, "unenhanced_sommerfeld_coefficient_mJ_per_K2_per_mol_of_atoms": 1.52, "density_g_per_cm3": 6.11, "volume_Å3_per_atom": 24.69, "magnetic_order": "none", "dimensions_of_bonding": 3, "is_polar": true, "nearest_neighbours_Å": {"Zr–Zr": 3.18, "Y–Zr": 3.27}, "neighbours": {"Y": "10 Zr (6 at 3.27, 2 at 3.37 and 2 at 3.39 Å) and 2 Y at 3.29 Å [anticuboctahedron]", "Zr1": "10 Zr at 3.18 to 3.29 Å and 2 Y at 3.39 Å [anticuboctahedron]", "Zr2": "10 Zr at 3.19 to 3.29 Å and 2 Y at 3.37 Å [anticuboctahedron]", "Zr3": "12 Zr at 3.18 to 3.29 Å [anticuboctahedron]", "Zr4": "8 Zr at 3.20 to 3.48 Å and 4 Y at 3.27 Å [anticuboctahedron]", "Zr5": "10 Zr at 3.23 to 3.48 Å and 2 Y at 3.27 Å [anticuboctahedron]"}, "lowest_mixture_of_other_formulas": [{"formula": "Zr", "share_of_atoms": 0.833}, {"formula": "Y", "share_of_atoms": 0.167}], "energy_above_that_mixture_meV_per_atom": 59}, "notes_on_the_results": {"notes": ["Another structure of this formula, one from OQMD in space group P-62m, lies 11 meV per atom below the crystal. That structure has a formation energy of 0.048 eV per atom and 24.7 Å³ per atom, and is listed with 6 atoms in its primitive cell. On its own mesh of k-points, that structure's gap is zero in r²SCAN.", "No lower state came from starting with parallel spins."]}, "run_times": {"relaxation_and_ground_state": ["The learned potential PET-MAD, first guess at the structure, which DFT may not use (6 atoms): 14 s on 4 vCPUs (AMD EPYC).", "r²SCAN single point, 5 runs (6 atoms): from 9 s (288 k-points, light settings) to 34 s (630 k-points) on 4 vCPUs (AMD EPYC), summing to 94 s.", "r²SCAN relaxation (6 atoms, 288 k-points, 5 steps): 16 s on 4 vCPUs (AMD EPYC).", "r²SCAN relaxation (6 atoms, 630 k-points, 4 steps): 9 s on 16 vCPUs (AMD EPYC).", "r²SCAN single point with band energies (6 atoms, 336 k-points, bands at 264 k-points): 12 s on 16 vCPUs (AMD EPYC).", "Together these used 14 vCPU-minutes."]}}